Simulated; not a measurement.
{"formula": "MnCrCl6", "space_group": "C2", "property": "effective masses", "method": {"name": "r²SCAN+U+rVV10 without spin–orbit coupling or phonons, as the bare bands' conductivity masses, averaged over each edge's carriers at 300 K", "program": "The DFT code and BoltzTraP2 26.3.1"}, "notes": ["The layers lie in the ab plane.", "A carrier's mass is the harmonic mean over directions.", "The distance to the next band is the least at one k-point, among the states within 0.1 eV of the edge.", "The moments are held in their order, which a real crystal may have lost at 300 K. Another order, even of nearly the same energy, can halve or double a heavy mass.", "Values are capped at 50 mₑ. A heavier mass is only rough, and the interpolation's noise can make it far too light.", "These masses can depend strongly on the U, and with the same U two codes differed by a quarter in one of our tests. Real carriers in such a crystal may hop as small polarons, which are left out.", "The remaining notes are on the crystal's structure and ground state.", "In our tests on five chlorides and bromides, the gap in r²SCAN with a U was up to 1.5 eV too narrow.", "r²SCAN+U+rVV10 can choose the wrong magnetic order, or give one to a crystal that really has none."], "caution": "Some of these results are doubtful; see the notes after them.", "values": {"electron_mass_mₑ": 13, "electron_masses_by_direction_mₑ": {"at 11° from the normal to the ab plane": 9.3, "along b": 9.6, "at 11° from a": "over 50"}, "electron_mass_within_layers_mₑ": 16, "electron_density_of_states_mass_mₑ": 9.5, "effective_density_of_conduction_states_at_300_K_per_cm3": 7.3e+20, "distance_to_the_next_conduction_band_of_its_spin_eV": 1.73, "hole_mass_mₑ": 3.6, "hole_masses_by_direction_mₑ": {"along b": 2.1, "at 13° from the normal to the ab plane": 2.8, "at 13° from a": "over 50"}, "hole_mass_within_layers_mₑ": 4.0, "hole_density_of_states_mass_mₑ": 6.2, "effective_density_of_valence_states_at_300_K_per_cm3": 3.9e+20, "distance_to_the_next_valence_band_of_its_spin_eV": 0.43}, "structure": {"cell": {"a": 5.949, "b": 10.573, "c": 6.039, "beta": 106.61}, "sites": [["Mn", "2a", 0, 0, 0], ["Cr", "2a", 0, 0.6681, 0], ["Cl", "4c", 0.221, 0.8247, 0.2327], ["Cl", "4c", 0.2429, 0.6554, 0.759], ["Cl", "4c", 0.2493, 0.5079, 0.2259]], "relaxed_in": "r²SCAN+U+rVV10 (U = 1.7 eV on Mn and 1 eV on Cr)", "starting_structure": "a calculated one from the Open Quantum Materials Database"}, "ground_state": {"method": "r²SCAN+U+rVV10", "program": "dft", "energy_above_hull_meV_per_atom": 13, "magnetic_order": "antiferromagnetic"}, "notes_on_the_results": {"notes": ["Electrons: 9.31 mₑ at 11° from the normal to the ab plane, 9.55 along b and 52 at 11° from a, with a harmonic mean of 13.0. Within the layers the mass runs from 9.55 mₑ along b to 44.7 along a, with a harmonic mean of 15.7. Their density-of-states mass, with all bands and valleys, is 9.46 mₑ. At the edge's own wavevector, the next band of its spin lies 1.80 eV higher. Among the states within 0.1 eV of the edge, that vertical distance falls to about 1.73 eV.", "Holes: 2.12 mₑ along b, 2.84 at 13° from the normal to the ab plane and 170 at 13° from a, with a harmonic mean of 3.61. Within the layers the mass runs from 2.12 mₑ along b to 42.4 along a, with a harmonic mean of 4.03. Their density-of-states mass, with all bands and valleys, is 6.21 mₑ. At the edge's own wavevector, the next band of its spin lies 0.57 eV lower. Among the states within 0.1 eV of the edge, that vertical distance falls to about 0.43 eV.", "The gap of these bands, 0.52 eV, is well under HSE06's, 1.53, but HSE06 can overstate the gaps of such compounds, so either may be the nearer.", "The real crystal may be a metal, without these band edges.", "The magnetic cell is twice as large as the crystal's primitive cell. That folds the bands, so the next band can be the same one, brought from another wavevector."], "on_the_method": {"known_error": "We have no test on magnets or on bands as narrow as its electrons' and holes', whose masses depend strongly on the functional and the U, and whose real carriers often hop as small polarons."}}, "run_times": {"this_property": ["r²SCAN+U+rVV10 single point with band energies, 5 runs (16 atoms, 120 k-points, spin-polarised): from 20 s (bands at 2 k-points) to 2.0 min (bands at 320 k-points) on 16 vCPUs (AMD EPYC), summing to 5.8 min.", "BoltzTraP2, band interpolation and Boltzmann transport (16 atoms, 4 bands, 302 irreducible k-points): 3 s on 4 vCPUs (AMD EPYC).", "Together these used 93 vCPU-minutes."]}}